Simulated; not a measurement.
{"formula": "K2Np(BO3)2", "space_group": "R-3m", "property": "magnetic ground state among collinear orders", "method": {"name": "r²SCAN", "program": "dft", "known_error": "On compounds of Ce, Yb and the actinides in our tests, it told rightly whether a magnet has a net moment or is an antiferromagnet in 29 of 41, and gave moments to 30 of 43 that have no magnetic order."}, "notes": ["The moments are spins alone, and a site's is that within a sphere whose radius is about 0.4 of its atom's shortest bond.", "The values with spin–orbit coupling rest on a further run, with no atom moved and the spins started along c. All the others leave it out. A small change in an actinide's spin doesn't show that the coupling matters little.", "A partly filled 5f shell has several states in r²SCAN, and a calculation can end in one that is up to 0.1 eV per atom above the lowest, with another gap and another ranking of the magnetic orders.", "The moments on neptunium are the spins alone, without the orbital moment, which opposes the spin and is usually as large or larger. The real moments on neptunium, and their order, may be quite different, or they may vanish.", "r²SCAN puts the filled 5f levels of neptunium too high and the empty ones too low, so the real gap may be much wider than r²SCAN's, as it was by 1.5 to 2 eV in our tests of three dioxides.", "With spin–orbit coupling a gap in r²SCAN is usually too narrow, so it needn't be nearer the real one than the gap without.", "The nearest spins form triangles, whose three spins can't all be opposed. So a non-collinear order, which this search leaves out, may be lower."], "caution": "Some of these results are doubtful; see the notes after them.", "values": {"magnetic_order": "antiferromagnetic", "kind_of_order_is_decided_in_this_method": false, "net_moment_μB_per_formula_unit": 0.0, "site_moments_μB": {"Np": [2.61, -2.61]}, "with_spin_orbit": {"sizes_of_spin_moments_μB": {"Np": 2.48}}, "without_it_on_the_same_k_points": {"sizes_of_spin_moments_μB": {"Np": 2.61}}, "list_of_orders": [{"order": "the ground state's order (spins opposed in 2/3 of the Np–Np pairs at 5.46 Å and 2/3 at 6.78 Å)", "energy_meV_per_magnetic_atom": -0.5}, {"order": "spins opposed in 2/3 of the Np–Np pairs at 5.46 Å and 1/3 at 6.78 Å", "energy_meV_per_magnetic_atom": -0.5}, {"order": "parallel spins", "energy_meV_per_magnetic_atom": 0}, {"order": "spins opposed in none of the Np–Np pairs at 5.46 Å and all at 6.78 Å", "energy_meV_per_magnetic_atom": 0.1}]}, "structure": {"cell": {"a": 5.461, "c": 17.993}, "sites": [["K", "6c", 0, 0, 0.2084], ["Np", "3a", 0, 0, 0], ["B", "6c", 0, 0, 0.4088], ["O", "18h", 0.1457, 0.8543, 0.5909]], "relaxed_in": "r²SCAN", "starting_structure": "a calculated one from the Alexandria database"}, "ground_state": {"method": "r²SCAN", "program": "dft", "energy_above_hull_meV_per_atom": 25}, "notes_on_the_results": {"notes": ["By their coarse meshes of k-points, the list's energies can be several meV off.", "The lowest orders that were compared lie within 1 meV per magnetic atom of each other, so in this method the crystal would order only below about 10 K, if at all, unless other pairs of spins couple more strongly.", "The magnetic order is undecided, since the lowest states are too close to rank with confidence. One of them has a net moment of 3.0 μB per formula unit, and the values are for another. Spins are opposed in 2/3 of the Np–Np pairs at 5.46 Å and in 2/3 at 6.78 Å. The spins form alternating (012) layers, 4.2 Å apart.", "This is the lowest state found from five collinear starts. The list's distances and energies, per Np, are from rougher runs with fewer k-points, on the structure relaxed from parallel spins. With the full k-points, and relaxed only where that promised a gain, this state lies 0.5 meV per Np below parallel spins. Relaxing this order promised next to no gain, so its structure is the one to which the parallel start relaxed. In the rougher runs, an opposed order at −0.5 meV per Np has a gap in r²SCAN that is 0.05 eV wider than parallel spins'. The list leaves out the state without moments, which lies at +2104."]}}